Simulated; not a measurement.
{"material": "amorphous SiO₂/largely crystalline HfO₂ with an oxide layer of 75% Zr and 25% Dy", "family": "dipole layers between amorphous silica and largely crystalline hafnia", "design": {"dopant": "Dy", "codopant": "Zr", "share": 75}, "added_cations_1e14_per_cm2": {"Dy": 1.81, "Zr": 5.44}, "method": "Learned potentials made this structure. NEP89 quenched the two films, and PET-MAD relaxed them, and then, with every mass set to 25 u, melted the middle of the stack at 5000 K, held it at 3200 K for 4.5 ps, cooled it to 1400 K in 9 ps and then to 100 K, and relaxed it. r²SCAN in our DFT code at 500 eV (PAW, Γ point, dipole correction) then relaxed it for up to 12 steps, towards 0.12 eV/Å. Atoms tagged 0 stayed where the potentials put them, and those tagged 2 moved as one body. The undoped stacks' and crystalline oxides' values were calculated beforehand in our DFT code, with the same PAW files. A threshold shift is the vacuum step of a blank, which is the same stack with a layer of HfO₂, less this stack's. The learned potential is poor for open 4f shells, so it melted Y in place of Dy, and only the DFT relaxation tells the two apart. There Dy is trivalent, with its 4f electrons held in the core, so their levels are left out of the gap.", "check_against_measurements": "This method missed its check: for six elements, differences between mean shifts were 0.32 V off, where 0.25 was allowed and predicting no change gives 0.44. That supports a large change's direction, and not its size. The other quantities are unchecked. Measured with Dy alone, in other stacks: about −0.25 V from a 1 nm cap, of which an unknown share reached the interface (Van Elshocht et al., Journal of Vacuum Science and Technology B 27, 209, 2009). No measured shift was compared for Zr.", "limits": "There is no silicon channel, gate metal or fixed charge, and the layer was put at the interface by hand. The potentials have no explicit long-range electrostatics. PET-MAD's energies favour large dipoles more than r²SCAN's do, so it probably exaggerates differences between layers. The slab's free faces can set its gap. The melt's height is fixed by an assumed volume for each oxide, which the added thickness mostly repeats.", "note": "This is one small glass. Its step scatters from glass to glass by 0.6 to 1.2 V, depending on the layer, so only the mean of many is a prediction. A state's shares are as our DFT code divides it among the atoms, and another division would give other shares.", "caution": "Some of these results are doubtful; see the notes after them.", "zero_of_the_shifts": "The blank only adds HfO₂ to HfO₂, which should shift nothing, yet its vacuum step lies 0.26 ± 0.05 V from that of the stack with no layer, for an unknown cause. So the zero of these shifts is unsure by about that much, and those from the blank were mostly more negative than the measured ones. This layer's mean shift is negative from the blank and positive from the stack with no layer, so the calculation doesn't show which way it moves a threshold.", "threshold_shift_of_all_cells_V": {"mean": -0.199, "standard_error": 0.063, "cells": 128, "mean_from_the_stack_with_no_layer": 0.065}, "r2SCAN": {"vacuum_step_hafnia_less_silica_eV": -1.377, "slab_gap_eV": 4.263, "highest_filled_state_shares": {"O": 0.95, "Si": 0.0, "Hf": 0.04, "Zr": 0.01, "Dy": 0.0}, "lowest_empty_state_shares": {"O": 0.31, "Si": 0.01, "Hf": 0.1, "Zr": 0.57, "Dy": 0.01}, "threshold_shift_V": 0.581, "largest_force_left_eV_per_angstrom": 0.347, "dopants": {"Dy": {"effective_coordination_number": 5.86, "oxygen_bond_angstrom": 2.29, "share_of_its_oxygens_on_Si": 0.15, "share_of_its_oxygens_on_Hf": 0.92}, "Zr": {"effective_coordination_number": 5.28, "oxygen_bond_angstrom": 2.08, "share_of_its_oxygens_on_Si": 0.46, "share_of_its_oxygens_on_Hf": 0.54}}, "Si_O_Si_bridges": 41, "oxygens_on_one_Si": 14, "O_O_bonds": 0}, "structure_from_the_learned_potentials": {"cell_angstrom": [10.5, 10.5, 29.0], "elements": "O Si O O Si O O O Si O O O Si Si O O Si O O Si Si Si O O O O O O O Si Si O O Si O Si Si O Si O O O O O O O Si O O Si O Si O Si O Si O O O Si O O O Si O O Si Si O O O O O O Hf O O Hf O Hf O Hf O O Hf O O O O O O Hf O O Hf Hf O O Hf O Hf O O O O O O Hf Hf Hf O Hf O Hf Hf O Hf O O O O Hf O O O Hf Hf O O Hf O O O Hf O O Hf O O O Hf O O O Zr O O Zr O O O Zr O O O O Dy Dy Zr O O O O Zr O Zr O", "tags": "11101001111001111000000001101101110011010000100011111010011010010000101122212222121121212211212111112211211111222112112211221221122212111222122111111111111111111111111", "positions_angstrom": [[8.269, 8.52, 12.907], [9.411, 8.064, 11.895], [5.949, 6.129, 9.109], [5.727, 4.44, 7.312], [4.305, 7.877, 13.499], [9.86, 3.636, 5.912], [4.069, 10.345, 7.651], [7.196, 7.954, 10.326], [1.965, 1.247, 10.888], [6.937, 3.866, 9.702], [5.557, 7.744, 12.472], [3.89, 1.062, 5.308], [5.192, 7.603, 6.096], [5.812, 1.111, 11.116], [0.9, 4.903, 10.038], [3.228, 5.793, 9.151], [1.638, 6.117, 9.289], [2.062, 2.992, 5.661], [9.553, 6.292, 6.07], [6.739, 4.906, 8.47], [4.602, 10.347, 6.106], [10.162, 10.208, 6.538], [0.714, 2.523, 7.849], [4.682, 3.587, 5.224], [3.867, 2.398, 7.567], [0.425, 8.369, 12.561], [2.414, 2.443, 11.915], [0.279, 1.008, 5.741], [8.845, 2.167, 9.115], [8.382, 8.557, 9.371], [3.622, 2.554, 5.947], [1.596, 7.428, 10.322], [3.435, 3.401, 14.118], [5.794, 8.417, 11.011], [6.201, 0.14, 6.273], [4.479, 6.776, 8.94], [1.76, 7.546, 11.936], [0.543, 1.67, 10.282], [4.22, 1.172, 8.593], [3.012, 1.004, 9.696], [7.399, 4.626, 5.336], [4.439, 8.884, 5.398], [8.222, 4.952, 7.783], [5.248, 6.187, 5.302], [5.491, 1.416, 9.529], [1.017, 6.368, 7.778], [5.783, 4.693, 5.72], [9.318, 7.638, 8.406], [0.629, 4.006, 13.721], [10.406, 2.932, 14.728], [2.996, 8.365, 12.591], [3.502, 2.146, 13.104], [7.192, 5.387, 20.112], [8.778, 4.847, 6.237], [4.851, 1.766, 12.261], [7.301, 9.563, 6.776], [8.658, 9.953, 5.997], [9.467, 6.469, 11.686], [1.673, 6.061, 12.583], [10.303, 7.266, 7.162], [7.285, 1.74, 11.269], [10.142, 0.188, 8.092], [4.367, 7.405, 7.467], [8.034, 2.856, 10.344], [7.586, 9.566, 8.379], [0.325, 8.695, 6.508], [10.347, 1.604, 8.86], [0.586, 2.57, 6.233], [9.049, 3.606, 11.335], [6.732, 8.081, 6.374], [9.407, 9.007, 10.557], [4.552, 7.971, 10.051], [8.928, 9.364, 21.761], [5.428, 6.641, 21.96], [1.929, 8.115, 23.346], [3.909, 1.682, 16.419], [3.67, 1.72, 23.77], [0.175, 0.279, 22.24], [5.422, 4.112, 21.764], [0.175, 5.528, 22.247], [0.255, 10.499, 20.067], [5.431, 8.115, 23.351], [3.748, 8.132, 19.726], [2.319, 10.462, 17.622], [7.176, 0.277, 22.247], [0.392, 7.849, 20.004], [7.174, 1.717, 23.775], [9.143, 2.121, 19.06], [0.178, 9.41, 23.713], [1.926, 6.641, 21.958], [1.731, 5.242, 18.162], [8.7, 3.939, 19.694], [1.925, 1.391, 21.954], [3.701, 5.303, 20.089], [8.922, 2.864, 23.351], [2.021, 4.028, 19.663], [5.382, 0.118, 18.235], [3.881, 6.47, 14.106], [7.363, 2.027, 15.379], [6.002, 3.375, 14.829], [1.923, 2.863, 23.348], [7.182, 9.411, 23.724], [1.973, 7.952, 17.746], [3.051, 0.781, 13.974], [3.678, 6.971, 23.77], [0.262, 3.317, 16.292], [1.94, 9.245, 15.22], [5.513, 4.296, 19.627], [7.912, 9.092, 14.733], [1.972, 9.083, 19.565], [0.175, 1.716, 23.771], [3.676, 5.528, 22.245], [8.927, 6.642, 21.959], [4.788, 3.548, 16.297], [0.022, 5.194, 17.194], [8.925, 1.394, 21.958], [9.354, 8.947, 19.712], [4.043, 3.215, 18.704], [3.68, 9.413, 23.722], [0.18, 6.969, 23.774], [6.359, 2.48, 17.162], [7.277, 1.282, 18.506], [5.434, 9.362, 21.765], [5.426, 1.39, 21.961], [8.586, 4.769, 17.852], [8.929, 8.115, 23.348], [7.176, 5.526, 22.248], [3.421, 5.032, 16.232], [7.4, 7.612, 15.914], [3.676, 0.277, 22.244], [7.166, 4.159, 23.725], [1.932, 9.362, 21.761], [10.05, 9.501, 17.831], [5.422, 2.865, 23.35], [6.831, 2.81, 19.779], [0.086, 4.658, 19.991], [3.558, 1.276, 18.507], [8.917, 4.114, 21.767], [7.18, 6.967, 23.776], [1.923, 4.112, 21.764], [5.616, 9.014, 19.478], [0.168, 4.159, 23.721], [3.671, 4.162, 23.722], [0.407, 1.407, 14.476], [3.58, 10.294, 15.695], [5.692, 5.147, 17.755], [9.886, 9.326, 14.959], [1.042, 10.209, 13.698], [5.496, 7.75, 17.89], [1.62, 10.498, 11.818], [7.573, 8.005, 19.209], [2.409, 5.204, 14.486], [9.567, 6.98, 17.365], [8.831, 3.007, 14.515], [5.782, 10.011, 11.268], [1.706, 2.246, 18.904], [3.644, 6.545, 18.006], [0.098, 1.15, 17.811], [7.31, 6.674, 17.662], [7.273, 10.418, 20.048], [8.44, 0.986, 16.859], [6.923, 0.281, 14.607], [3.495, 0.171, 20.146], [0.009, 4.796, 11.8], [4.655, 8.943, 14.681], [0.428, 8.228, 16.498], [0.882, 6.202, 15.627]]}, "structure_after_r2SCAN": {"cell_angstrom": [10.5, 10.5, 29.0], "elements": "O Si O O Si O O O Si O O O Si Si O O Si O O Si Si Si O O O O O O O Si Si O O Si O Si Si O Si O O O O O O O Si O O Si O Si O Si O Si O O O Si O O O Si O O Si Si O O O O O O Hf O O Hf O Hf O Hf O O Hf O O O O O O Hf O O Hf Hf O O Hf O Hf O O O O O O Hf Hf Hf O Hf O Hf Hf O Hf O O O O Hf O O O Hf Hf O O Hf O O O Hf O O Hf O O O Hf O O O Zr O O Zr O O O Zr O O O O Dy Dy Zr O O O O Zr O Zr O", "tags": "11101001111001111000000001101101110011010000100011111010011010010000101122212222121121212211212111112211211111222112112211221221122212111222122111111111111111111111111", "positions_angstrom": [[8.479, 8.78, 13.003], [9.489, 8.154, 11.946], [5.942, 6.118, 9.116], [5.727, 4.44, 7.312], [4.478, 7.591, 13.327], [9.86, 3.636, 5.912], [4.069, 10.345, 7.651], [7.258, 7.925, 10.269], [1.984, 1.213, 10.87], [6.926, 3.851, 9.691], [5.735, 7.641, 12.325], [3.89, 1.062, 5.308], [5.192, 7.603, 6.096], [5.916, 1.074, 11.016], [0.868, 4.922, 10.04], [3.239, 5.771, 9.144], [1.647, 6.102, 9.274], [2.062, 2.992, 5.661], [9.553, 6.292, 6.07], [6.739, 4.906, 8.47], [4.602, 10.347, 6.106], [10.162, 10.208, 6.538], [0.714, 2.523, 7.849], [4.682, 3.587, 5.224], [3.867, 2.398, 7.567], [0.562, 8.355, 12.518], [2.498, 2.358, 11.914], [0.279, 1.008, 5.741], [8.868, 2.213, 9.072], [8.429, 8.582, 9.368], [3.622, 2.554, 5.947], [1.643, 7.421, 10.283], [3.589, 3.218, 14.102], [5.862, 8.404, 10.92], [6.201, 0.14, 6.273], [4.479, 6.776, 8.94], [1.843, 7.498, 11.891], [0.558, 1.66, 10.281], [4.22, 1.172, 8.593], [3.03, 1.009, 9.679], [7.399, 4.626, 5.336], [4.439, 8.884, 5.398], [8.222, 4.952, 7.783], [5.248, 6.187, 5.302], [5.551, 1.378, 9.448], [1.017, 6.368, 7.778], [5.783, 4.693, 5.72], [9.318, 7.638, 8.406], [0.787, 3.878, 13.608], [10.689, 2.792, 14.674], [3.138, 8.237, 12.54], [3.668, 2.036, 13.008], [7.702, 5.184, 19.796], [8.778, 4.847, 6.237], [5.006, 1.821, 12.126], [7.301, 9.563, 6.776], [8.658, 9.953, 5.997], [9.464, 6.541, 11.774], [1.688, 6.016, 12.536], [10.303, 7.266, 7.162], [7.396, 1.676, 11.192], [10.142, 0.188, 8.092], [4.367, 7.405, 7.467], [8.062, 2.876, 10.312], [7.586, 9.566, 8.379], [0.325, 8.695, 6.508], [10.347, 1.604, 8.86], [0.586, 2.57, 6.233], [9.038, 3.652, 11.317], [6.732, 8.081, 6.374], [9.451, 9.034, 10.554], [4.575, 8.004, 10.001], [9.466, 9.216, 21.44], [5.966, 6.493, 21.639], [2.467, 7.968, 23.024], [4.374, 1.564, 16.15], [4.208, 1.572, 23.448], [0.713, 0.131, 21.918], [5.959, 3.964, 21.442], [0.713, 5.38, 21.925], [0.785, 10.32, 19.795], [5.968, 7.967, 23.029], [4.208, 7.989, 19.475], [2.863, 10.286, 17.339], [7.714, 0.129, 21.926], [0.926, 7.68, 19.796], [7.712, 1.569, 23.454], [9.563, 1.882, 18.449], [0.716, 9.263, 23.392], [2.464, 6.493, 21.637], [2.32, 5.08, 17.929], [9.123, 3.624, 19.359], [2.463, 1.244, 21.632], [4.237, 5.146, 19.802], [9.46, 2.716, 23.029], [2.586, 3.813, 19.337], [5.851, -0.085, 17.84], [4.1, 6.068, 13.596], [7.431, 1.848, 14.973], [6.243, 3.337, 14.496], [2.461, 2.715, 23.026], [7.719, 9.263, 23.402], [2.385, 7.802, 17.51], [3.387, 0.585, 13.776], [4.216, 6.823, 23.448], [0.551, 3.312, 16.189], [2.327, 9.125, 15.102], [6.008, 4.134, 19.314], [8.201, 9.262, 14.924], [2.446, 8.948, 19.279], [0.713, 1.568, 23.45], [4.214, 5.38, 21.923], [9.465, 6.494, 21.638], [5.114, 3.505, 16.036], [0.44, 5.115, 17.248], [9.463, 1.246, 21.636], [9.871, 8.725, 19.397], [4.498, 3.069, 18.421], [4.218, 9.266, 23.4], [0.717, 6.821, 23.453], [6.804, 2.375, 16.807], [7.701, 1.037, 18.071], [5.971, 9.214, 21.443], [5.964, 1.242, 21.64], [8.973, 4.61, 17.623], [9.467, 7.967, 23.026], [7.713, 5.379, 21.927], [3.821, 5.045, 15.952], [7.99, 7.606, 15.902], [4.213, 0.13, 21.922], [7.704, 4.012, 23.403], [2.47, 9.214, 21.439], [10.518, 9.43, 17.587], [5.96, 2.717, 23.028], [7.282, 2.586, 19.394], [0.545, 4.344, 19.432], [4.078, 1.11, 18.185], [9.455, 3.966, 21.445], [7.718, 6.819, 23.454], [2.461, 3.964, 21.443], [6.066, 8.902, 19.243], [0.706, 4.011, 23.399], [4.209, 4.014, 23.4], [0.878, 1.31, 14.706], [4.108, 10.126, 15.43], [6.111, 5.0, 17.468], [10.279, 9.266, 14.874], [1.331, 10.094, 13.688], [6.009, 7.594, 17.713], [1.682, 10.432, 11.753], [7.994, 7.853, 19.151], [2.59, 5.043, 14.333], [10.031, 6.911, 17.534], [9.141, 2.593, 14.347], [5.84, 9.988, 11.211], [2.205, 2.045, 18.542], [4.117, 6.455, 17.76], [0.69, 1.023, 17.326], [7.796, 6.54, 17.585], [7.726, 10.32, 19.717], [8.549, 0.418, 16.288], [6.632, 0.067, 14.548], [4.12, 0.017, 19.838], [-0.013, 4.844, 11.809], [4.842, 8.423, 14.667], [0.818, 8.072, 16.278], [1.153, 6.094, 15.544]]}, "notes_on_the_results": {"known_limit": "Where our DFT code holds a lanthanide's 4f shell in the core, it uses pslibrary's PAW files with an added f projector. That projector was set by agreement with VASP, so a repeat in VASP isn't wholly independent. "}, "run_times": ["melt and quench of 2 cells with the learned potential PET-MAD, 64 runs (167 atoms): 2,020 to 5,222 s each on 4 vCPUs (AMD EPYC, Intel Xeon).", "r²SCAN relaxation in our DFT code, 128 runs (167 atoms): 122 to 805 s each on 16 vCPUs (AMD EPYC, Intel Xeon).", "HSE06 single point in our DFT code, 4 runs (167 atoms): 458 to 646 s each on 16 vCPUs (AMD EPYC)."]}